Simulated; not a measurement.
{"formula": "BaCo2S3", "space_group": "Cmcm", "property": "lattice thermal conductivity", "of": {"temperature_K": 300}, "method": {"name": "harmonic phonons by finite displacements in r²SCAN", "program": "Our DFT code for the forces and phonopy 4.13 for the interpolation, with our own scripts for the force constants and sums", "known_error": "In our tests of r²SCAN, 11 of 136 crystals with a measured structure had an imaginary mode, and in 7 crystals whose lowest mode was at 20i to 73i cm⁻¹, VASP's lay within 9 cm⁻¹ of it."}, "notes": ["Its magnetic state has less symmetry than its space group, as has any distortion that comes with it, which can split modes, and where it makes two kinds of one named point, the softer is listed.", "Wavevectors q are in the reciprocal axes of the conventional cell. After ≡ comes the shortest equivalent one.", "The remaining notes are on the crystal's structure and ground state.", "r²SCAN's large moments can open a gap in a chalcogenide or pnictide of Fe, Co or Ni that is really a metal, as FeSe is, though a real gap may also be over twice as wide.", "r²SCAN can choose the wrong magnetic order, or give one to a crystal that really has none."], "caution": "Some of these results are doubtful; see the notes after them.", "structure": {"cell": {"a": 8.892, "b": 11.063, "c": 5.395}, "sites": [["Ba", "4c", 0, 0.1873, 0.25], ["Co", "8e", 0.3411, 0, 0], ["S", "4c", 0, 0.6096, 0.25], ["S", "8g", 0.209, 0.8803, 0.25]], "relaxed_in": "r²SCAN", "starting_structure": "a calculated one from the Alexandria database"}, "values": {"conductivity_W_per_m_K": null}, "ground_state": {"method": "r²SCAN", "program": "our DFT code", "energy_above_hull_meV_per_atom": 55, "magnetic_order": "antiferromagnetic", "kind_of_order_is_decided_in_this_method": false}, "notes_on_the_results": {"notes": ["No conductivity was calculated, since the Boltzmann equation needs every phonon to be real.", "With so small a gap the electrons are smeared by 0.15 eV, as a metal's are, which can put some of them across it.", "There are imaginary modes at 1 of the 8 wavevectors that were calculated. The lowest calculated mode is 25i cm⁻¹ at the zone-boundary point q = (1, 0, 0) ≡ (0, 1, 0). It has 57% of its kinetic energy on S and 39% on Ba. S moves furthest. So the crystal would distort at 0 K, unless zero-point motion prevents it. Heat can make such a structure stable, which harmonic phonons can't show.", "The remaining notes are on the crystal's structure and ground state.", "The magnetic order is undecided, since the runs disagree on how the lowest states rank.", "In its magnetic order, a distortion strains the crystal by up to 0.3% and shifts atoms by up to 0.05 Å, which is averaged out in the structure that is given."]}, "run_times": {"this_property": ["Our DFT code, r²SCAN single point, 105 runs (spin-polarised): from 45 s (24 atoms, 128 k-points) to 5.6 min (24 atoms, 288 k-points) on 16 vCPUs, summing to 4.9 h.", "Our DFT code, r²SCAN single point, 21 runs (48 atoms, 144 k-points, spin-polarised): 2.2 to 5.8 min each on 32 vCPUs, summing to 72 min.", "phonopy, phonon spectrum and thermal properties from given force constants (12 atoms): 2 s on 4 vCPUs (AMD EPYC).", "phonopy, phonon density of states from given force constants (12 atoms): 2 s on 4 vCPUs (AMD EPYC).", "Together these used 116 vCPU-hours."]}}